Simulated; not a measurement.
{"formula": "CuAsO4", "space_group": "C2/c", "property": "electric field gradients and quadrupole couplings", "method": {"name": "r²SCAN", "program": "dft", "known_error": "In our tests on 74 crystals, 83 quadrupole couplings of various elements lay typically 10% from the measured ones, and within 25% four times in five, though small ones can be far off."}, "notes": ["The gradients are for atoms at rest. Vzz is the tensor's principal value of largest size. A coupling is the size of eQVzz/h, for the isotope's tabulated quadrupole moment Q (Stone, IAEA, INDC(NDS)-0833, 2021). A site's number counts its element's sites in the structure's order.", "The remaining notes are on the crystal's structure and ground state.", "In our tests on oxides and fluorides of Cu or Ag that is beyond divalent, the gap in r²SCAN was typically 45 to 65% narrower than HSE06's, which may itself be too wide."], "caution": "Some of these results are doubtful; see the notes after them.", "values": {"sites": {"Cu": {"Vzz_1e21_V_per_m2": -15.6, "asymmetry": 0.05, "Vzz_axis": "at 84° to its shortest bond (to O)", "isotope": "63Cu", "quadrupole_coupling_size_MHz": 83.0, "highest_NQR_line_MHz": 41.5}, "As": {"Vzz_1e21_V_per_m2": -2.44, "asymmetry": 0.6, "isotope": "75As", "quadrupole_coupling_size_MHz": 18.3, "highest_NQR_line_MHz": 9.7}, "O1": {"Vzz_1e21_V_per_m2": -14.2, "asymmetry": 0.83, "isotope": "17O", "quadrupole_coupling_size_MHz": 8.79, "highest_NQR_line_MHz": 2.39}, "O2": {"Vzz_1e21_V_per_m2": 13.4, "asymmetry": 0.91, "isotope": "17O", "quadrupole_coupling_size_MHz": 8.31, "highest_NQR_line_MHz": 2.23}}}, "structure": {"cell": {"a": 7.701, "b": 5.89, "c": 7.19, "beta": 96.91}, "sites": [["Cu", "4c", 0.25, 0.25, 0], ["As", "4e", 0, 0.0642, 0.25], ["O", "8f", 0.0277, 0.229, 0.061], ["O", "8f", 0.1932, 0.0771, 0.7918]], "relaxed_in": "r²SCAN", "starting_structure": "a calculated one, made by putting other elements into a structure from the Materials Project or the Crystallography Open Database and relaxing it with the learned potential PET-OMat"}, "ground_state": {"method": "r²SCAN", "program": "dft", "energy_above_hull_meV_per_atom": 57, "magnetic_order": "none"}, "notes_on_the_results": {"notes": ["Among the atoms of Cu, Vzz lies along 2 different directions.", "By Löwdin's projections, Cu's d orbitals hold 9.10 electrons, and dxy + dx²−y² − (dxz + dyz)/2 − dz² is −0.74, with z along the axis of Vzz. These counts move charge from anions to cations, so they compare only between sites with like neighbours, and to about 0.03 electron. A positive imbalance makes Vzz more positive, but uneven p orbitals, which aren't counted, often outweigh it.", "Where the asymmetry is near 1, Vzz's sign and axis say little."]}, "run_times": {"this_property": ["r²SCAN single point with electric field gradients (12 atoms, 256 k-points): 13 s on 4 vCPUs (AMD EPYC).", "r²SCAN single point (12 atoms, 256 k-points): 17 s on 4 vCPUs (AMD EPYC).", "Together these used 2.0 vCPU-minutes."]}}